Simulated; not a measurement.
{"formula": "Ca2CuZn2P3", "space_group": "P6_3/mmc", "property": "point defect", "of": {"defect": "P vacancy", "site": ["P", "4f", "1/3", "2/3", 0.0749]}, "method": {"name": "DD-RSH-CAM supercell at one k-point, with the atoms held where r²SCAN left them after a search in PBEsol, and corrected for its size", "program": "VASP 6.6.1, with our DFT code for the band gap and the permittivities, and pydefect 0.10.1 for the correction", "known_error": "Seven anion vacancies' levels were 0.2 eV from measured ones on average."}, "notes": ["Charges from +3 to −1 were calculated, in a supercell of 112 atoms whose images lie 10.6 Å apart. There, at one mean-value k-point, away from Γ, VASP relaxed eleven defect structures with PBEsol, and then, with r²SCAN, the best at each charge that the defect held. A relaxation stops, often at its first step in the second functional, once it is predicted to gain under 4 meV more in the first or 8 meV in the second, and that gain is counted. One that runs out of steps may have up to 50 meV left. The size correction (after Kumagai and Oba) uses a static permittivity of 16 to 20 by axis. Of two sites it is on the one that is lowest at a charge of +3, by 1.00 eV in PBEsol. Its other charges were started only there, and on another site its levels may differ."], "caution": "Some of these results are doubtful; see the notes after them.", "structure": {"cell": {"a": 4.015, "c": 21.465}, "sites": [["Ca", "4e", 0, 0, 0.1586], ["Cu", "2c", "1/3", "2/3", 0.25], ["Zn", "4f", "1/3", "2/3", 0.5424], ["P", "2d", "1/3", "2/3", 0.75], ["P", "4f", "1/3", "2/3", 0.0749]], "relaxed_in": "r²SCAN", "starting_structure": "a measured one from the Crystallography Open Database"}, "values": {"host_band_gap_eV": 0.94, "further_charges_may_be_stable": true}, "ground_state": {"method": "r²SCAN", "program": "our DFT code", "energy_above_hull_meV_per_atom": 0, "magnetic_order": "none"}, "notes_on_the_results": {"notes": ["VASP then ran DD-RSH-CAM on four of the defect's structures and on the perfect cell, with the atoms held. Those are the states that were stable in r²SCAN or might become so, and the hybrid hasn't tested any other charge. The valence-band top is the perfect cell's highest level, moved by r²SCAN's step from its k-point to the true top, and the gap of 0.9 eV is DD-RSH-CAM's by our DFT code. DD-RSH-CAM's share of exact exchange falls from 100% at short range to 10% at long range, which is the inverse of the crystal's electronic permittivity, and is half way between at 0.4 Å. In our tests DD-RSH-CAM gives Cu₂O its measured gap, but makes those of CuCl, CuBr and CuI 0.5 to 0.8 eV too wide.", "As the Fermi level rises through the gap, the defect's charge goes from +1 to 0. (+1/0) isn't settled: at a charge of 0, the study in r²SCAN, with self-interaction taken out, traps its electron, and the hybrid binds it less than that study does, and by under 0.6 eV if at all, on a structure from that study. Whatever that state's energy, the charges +1 and −1 cross 0.84 eV above the valence-band top and 0.10 eV below the conduction-band bottom, so the donor level is at least that deep. It isn't known whether the defect can turn negative.", "Counting from the valence-band top, the study from r²SCAN's energies, in HSE06's gap of 0.9 eV, has (+1/0) at 0.50 eV; (0/−1) unsettled at 0.79 eV. That puts (+1/0) 0.38 eV below HSE06's conduction-band bottom. That study's energy at a charge of 0 isn't plain r²SCAN's, whose self-interaction tends to spread a carrier. The trapped electron's energy is taken from its orbital, as calculated in the same structure without that carrier. Not all of that study's levels are settled.", "At a charge of +1, its 4 nearest Zn (at first 2.42 to 2.52 Å away) move by up to 0.3 Å inwards, and its 3 nearest Ca (at first 2.93 Å away) move about 0.1 Å outwards.", "With self-interaction taken out, the study in r²SCAN traps an electron 0.38 eV from the conduction-band bottom, at a charge of 0. Methods can differ by half an eV or more on such a carrier, even on one structure.", "These further numbers aren't settled. A state at a charge of 0 isn't counted, since a carrier is bound less than in r²SCAN with its self-interaction taken out. If it is counted, then by DD-RSH-CAM's own states, at +1, 0 and −1, (+1/0) lies 0.22 eV below the conduction-band bottom.", "The remaining notes are on the crystal's structure and ground state.", "In r²SCAN, a gap as narrow as this crystal's is often half the real one, or less."]}, "run_times": {"this_property": ["Our DFT code, r²SCAN DFPT permittivity and Born charges with their ground state (16 atoms, 162 k-points, further k-points of its own for the field's response): 88 s on 16 vCPUs (AMD EPYC).", "Our DFT code, RPA@r²SCAN dielectric matrix at one q-point with its ground state (16 atoms, 4 k-points, 1,250 empty bands, 150 eV screening cutoff): 32 s on 16 vCPUs (AMD EPYC).", "Our DFT code, DD-RSH-CAM single point (16 atoms, 98 k-points): 2.0 min on 16 vCPUs (AMD EPYC).", "Our DFT code, DD-RSH-CAM's screened stand-in single point with band energies (16 atoms, 98 k-points, bands at 1 k-point): 2.9 min on 16 vCPUs (AMD EPYC).", "Our DFT code, r²SCAN single point (16 atoms, 72 k-points): 12 s on 4 vCPUs (AMD EPYC).", "Our DFT code, HSE06 single point with band energies (16 atoms, 98 k-points, bands at 1 k-point): 2.2 min on 16 vCPUs (AMD EPYC).", "Our DFT code, r²SCAN single point with band energies (16 atoms, 98 k-points, bands at 4 k-points): 12 s on 4 vCPUs (AMD EPYC).", "Our DFT code, r²SCAN DFPT Γ-point phonons, permittivity and Born charges with their ground state (16 atoms, 162 k-points, further k-points of its own for the field's response): 1.8 min on 16 vCPUs (AMD EPYC).", "pydefect, finite-size charge corrections, 18 runs: 2 to 5 s each on 4 vCPUs, summing to 55 s.", "Its runs, timed or not, include those on the perfect crystal, and the semilocal search for the defect's structures."]}}